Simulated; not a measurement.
{"formula": "MnFeP", "space_group": "Pnma", "property": "magnetic ground state among collinear orders", "method": {"name": "r²SCAN", "program": "dft", "known_error": "On metals of V to Ni other than oxides and halides in our tests, it told rightly whether a magnet has a net moment or is an antiferromagnet in 82 of 96, made strong magnets' net moments 14% too large on average, and gave moments to 13 of 22 that have no magnetic order."}, "notes": ["The moments are spins alone, and a site's is that within a sphere whose radius is about 0.4 of its atom's shortest bond.", "The polarisation is averaged over about 0.1 eV.", "Moments that are too large can reverse the polarisation's sign, as they do in iron.", "A real form can lie above another if it is made at high pressure or temperature. DFT can also misrank two forms, as r²SCAN puts rutile above anatase, and hcp Co above bcc.", "r²SCAN puts the magnetic metals Cr, Fe and Co too low in energy beside many of their compounds, so one that has been made can seem unstable, most of all where that element is among its competing phases.", "In our tests r²SCAN made most magnetic metals' net moments too large, a few by over half. A weak moment can be several times too large, and even a large one may not be real.", "r²SCAN's large moments on Mn made several metals' volumes over 5% too large in our tests."], "caution": "Some of these results are doubtful; see the notes after them.", "structure": {"cell": {"a": 5.876, "b": 3.57, "c": 6.624}, "sites": [["Mn", "4c", 0.0188, 0.25, 0.1768], ["Fe", "4c", 0.1553, 0.25, 0.5626], ["P", "4c", 0.2819, 0.25, 0.8754]], "relaxed_in": "r²SCAN", "starting_structure": "a calculated one from the Materials Project"}, "values": {"magnetic_order": "ferromagnetic", "kind_of_order_is_decided_in_this_method": true, "net_moment_μB_per_formula_unit": 3.99, "magnetisation_T": 1.34, "site_moments_μB": {"Mn": 3.33, "Fe": 0.77, "P": -0.07}, "spin_polarisation_at_fermi_level_percent": 15, "list_of_orders": [{"order": "parallel spins", "energy_meV_per_magnetic_atom": 0}, {"order": "spins opposed in half of the Mn–Mn pairs at 2.95 Å, none at 3.09 Å and 3/4 at 6.37 Å", "energy_meV_per_magnetic_atom": 22}, {"order": "spins opposed in none of the Mn–Mn pairs at 2.95 Å, all at 3.09 Å and half at 6.37 Å", "energy_meV_per_magnetic_atom": 36}, {"order": "spins opposed in half of the Mn–Mn pairs at 2.95 Å, none at 3.09 Å and 1/4 at 6.37 Å", "energy_meV_per_magnetic_atom": 39}, {"order": "spins opposed in all of the Mn–Mn pairs at 2.95 Å, all at 3.09 Å and all at 6.37 Å", "energy_meV_per_magnetic_atom": 44}]}, "measured": ["Measured: ordered moment 2.6 μB (for Mn).", "Measured: ordered moment 0.5 μB (for Fe)."], "ground_state": {"method": "r²SCAN", "program": "dft", "energy_above_hull_meV_per_atom": 36}, "notes_on_the_results": {"notes": ["By their coarse meshes of k-points, the list's energies can be several meV off.", "The crystal lies 36 meV per atom above another structure of this formula, one built by analogy with a form of MnNiP, in space group P-62m.", "This is the lowest state found from 22 collinear starts. The list's distances and energies, per Mn or Fe atom, are from rougher runs with fewer k-points, on the structure relaxed from parallel spins. With the two compared states relaxed and with the full k-points, the best other state lies 14.9 meV per Mn or Fe atom higher. The list leaves out further states, from +41 up."]}}